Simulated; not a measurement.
{"formula": "TlLuS2", "space_group": "R-3m", "property": "Seebeck coefficient against doping and temperature", "of": {"carriers": "electrons"}, "method": {"name": "Boltzmann equation at a constant relaxation time, on r²SCAN's bands with spin–orbit coupling", "program": "The DFT code and BoltzTraP2 26.3.1", "known_error": "In our only tests with gaps over 1 eV in r²SCAN, on three oxides and TiCoSb, whose gaps reach 2.2 eV, it fell short of all 14 measured coefficients, typically by a third."}, "notes": ["BoltzTraP2 interpolated the bands from 209 k-points that symmetry leaves distinct, and misses further points near the edges by about 1 meV.", "Each mass is that of one parabolic band with as many electrons and the same conductivity or Seebeck coefficient.", "The values without an axis are for grains of all orientations side by side.", "While one sign of carrier conducts, the coefficient depends on how the relaxation time changes with energy, and not on its length. The second set of values has scattering in proportion to the density of states, which in doped crystals missed measurements by more, nearly always falling short, and sometimes had the wrong sign.", "The highest power factor is sought among the dopings of 10¹⁷ to 10²¹ per cm³ that give the coefficient the carriers' own sign, and leave the Fermi level within 0.5 eV of the gap.", "Doping only moves the Fermi level in the static crystal's bands, which is crude at 10²¹ per cm³. Phonon drag and polarons are left out, and whether the crystal can be so doped or so heated isn't calculated.", "The remaining notes are on the crystal's structure and ground state.", "The gap in r²SCAN is typically 20 to 30% too narrow, by our tests.", "With spin–orbit coupling a gap in r²SCAN is usually too narrow, so it needn't be nearer the real one than the gap without."], "caution": "Some of these results are doubtful; see the notes after them.", "values": {"net_doping_per_cm3": [1e+18, 1e+19, 1e+20, 1e+21], "seebeck_coefficient_microvolt_per_K": {"300 K": [-574, -377, -188, -53], "600 K": [-661, -463, -268, -100], "900 K": [-708, -514, -317, -136]}, "seebeck_coefficient_with_scattering_by_density_of_states_microvolt_per_K": {"300 K": [-529, -333, -152, -31], "600 K": [-615, -418, -224, -60], "900 K": [-636, -463, -267, -88]}, "seebeck_coefficient_by_axis_microvolt_per_K": {"a": {"300 K": [-579, -382, -192, -58], "600 K": [-669, -471, -276, -109], "900 K": [-720, -524, -328, -148]}, "c": {"300 K": [-568, -370, -181, -44], "600 K": [-648, -450, -255, -83], "900 K": [-686, -494, -297, -112]}}, "conductivity_over_relaxation_time_1e18_per_ohm_m_s": {"300 K": [0.033, 0.33, 3.3, 33], "600 K": [0.033, 0.33, 3.3, 32], "900 K": [0.032, 0.32, 3.2, 30]}, "conductivity_over_relaxation_time_by_axis_1e18_per_ohm_m_s": {"a": {"300 K": [0.029, 0.29, 2.9, 32], "600 K": [0.03, 0.3, 3.1, 32], "900 K": [0.031, 0.31, 3.1, 31]}, "c": {"300 K": [0.041, 0.41, 4.0, 35], "600 K": [0.038, 0.38, 3.8, 32], "900 K": [0.034, 0.34, 3.4, 29]}}, "undoped_seebeck_coefficient_microvolt_per_K": {"900 K": 232}, "undoped_seebeck_coefficient_with_scattering_by_density_of_states_microvolt_per_K": {"900 K": 674}, "undoped_seebeck_coefficient_by_axis_microvolt_per_K": {"a": {"900 K": 5}, "c": {"900 K": 430}}, "undoped_conductivity_over_relaxation_time_1e18_per_ohm_m_s": {"900 K": 0.003}, "undoped_conductivity_over_relaxation_time_by_axis_1e18_per_ohm_m_s": {"a": {"900 K": 0.0021}, "c": {"900 K": 0.0048}}, "undoped_carriers_of_each_sign_per_cm3": {"900 K": 3e+16}, "fermi_level_above_the_conduction_band_bottom_eV": {"300 K": [-0.11, -0.05, 0.03, 0.2], "600 K": [-0.27, -0.15, -0.02, 0.18], "900 K": [-0.45, -0.27, -0.09, 0.16]}, "conductivity_mass_in_electron_masses": {"300 K": [0.86, 0.86, 0.85, 0.85], "600 K": [0.85, 0.85, 0.85, 0.88], "900 K": [0.88, 0.88, 0.88, 0.93]}, "seebeck_mass_in_electron_masses": {"300 K": [1.9, 1.9, 1.9, 1.8], "600 K": [1.8, 1.8, 1.8, 1.8], "900 K": [1.8, 1.8, 1.8, 1.8]}, "highest_power_factor_over_relaxation_time_1e10_W_per_m_K2_s": {"300 K": 13, "600 K": 34, "900 K": 57}, "doping_at_that_power_factor_per_cm3": {"300 K": 2e+20, "600 K": 5e+20, "900 K": 8e+20}, "seebeck_coefficient_at_that_power_factor_microvolt_per_K": {"300 K": -132, "600 K": -138, "900 K": -150}, "gap_of_these_bands_eV": 1.28}, "structure": {"cell": {"a": 3.924, "c": 22.548}, "sites": [["Tl", "3a", 0, 0, 0], ["Lu", "3b", 0, 0, 0.5], ["S", "6c", 0, 0, 0.2314]], "relaxed_in": "r²SCAN", "starting_structure": "a calculated one from the Materials Project"}, "ground_state": {"method": "r²SCAN", "program": "dft", "energy_above_hull_meV_per_atom": 0, "magnetic_order": "none"}, "notes_on_the_results": {"notes": ["The bands have a gap of 1.28 eV, against a gap of 1.44 eV without spin–orbit coupling.", "Within 0.3 eV of their bottom, the conduction bands have minima at the zone-boundary point k = (0, 0.5, 1) (3 valleys). Here k is in the reciprocal axes of the conventional cell. Valleys with a barrier of under 15 meV between them count as one.", "At 900 K and light doping, the undoped crystal's own electrons and holes shrink the second set's values, which then hang on the gap.", "The undoped values hang on the gap, and the coefficient above all on the assumption that electrons and holes have the same relaxation time. At 900 K they hold only for a perfect crystal, since a real one's defects can outnumber so few carriers. At 300 and 600 K the gap is too wide for the sums to give them."]}, "run_times": {"this_property": ["r²SCAN+SOC single point with band energies, 3 runs (4 atoms, 100 k-points): from 8 s (bands at 12 k-points) to 11 s (bands at 50 k-points) on 4 vCPUs (AMD EPYC), summing to 29 s.", "r²SCAN+SOC single point with band energies (4 atoms, 100 k-points, bands at 125 k-points): 9 s on 16 vCPUs (AMD EPYC).", "BoltzTraP2, band interpolation and Boltzmann transport (4 atoms, 5 bands, 209 irreducible k-points): 11 s on 4 vCPUs (AMD EPYC).", "BoltzTraP2, band interpolation and search for valleys (4 atoms, 5 bands, 209 irreducible k-points): 10 s on 4 vCPUs (AMD EPYC).", "Together these used 5.7 vCPU-minutes."]}}